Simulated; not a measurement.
{"formula": "CoRh5", "space_group": "P2/m", "property": "electric field gradients and quadrupole couplings", "method": {"name": "r²SCAN", "program": "dft", "known_error": "In our tests on 74 crystals, none a known magnet or with a U, 83 quadrupole couplings lay typically 10% from the measured ones, but small ones can be far off, and in four salts with nearly degenerate d orbitals Fe's Mössbauer splittings were mostly 1.6 to 3 times too large."}, "notes": ["The gradients are for atoms at rest. Vzz is the tensor's principal value of largest size. A coupling is the size of eQVzz/h, for the isotope's tabulated quadrupole moment Q (Stone, IAEA, INDC(NDS)-0833, 2021). A site's number counts its element's sites in the structure's order.", "The gradients are those of the magnetic state, whose order, uneven filling of the orbitals or slight distortion can give a site a gradient or an asymmetry that the structure's symmetry forbids. Where it makes a site's atoms differ, the largest is given. An NQR line leaves out the hyperfine field of that order, which would split it.", "The remaining notes are on the crystal's structure and ground state.", "r²SCAN puts the magnetic metals Cr, Fe and Co too low in energy beside many of their compounds, so one that has been made can seem unstable, most of all where that element is among its competing phases.", "r²SCAN can give a metal moments that are too large, or that the real one lacks, and can choose the wrong order."], "caution": "Some of these results are doubtful; see the notes after them.", "values": {"sites": {"Co": {"Vzz_1e21_V_per_m2": -3.46, "asymmetry": 0.39, "Vzz_axis": "at 35° to its shortest bond (to Rh)", "isotope": "59Co", "quadrupole_coupling_size_MHz": 35.2, "highest_NQR_line_MHz": 7.42}, "Rh1": {"Vzz_1e21_V_per_m2": 3.36, "asymmetry": 0.24}, "Rh2": {"Vzz_1e21_V_per_m2": 0.74, "asymmetry": 0.44}, "Rh3": {"Vzz_1e21_V_per_m2": 1.84, "asymmetry": 0.5}}}, "structure": {"cell": {"a": 4.61, "b": 2.672, "c": 6.514, "beta": 90.21}, "sites": [["Co", "1a", 0, 0, 0], ["Rh", "1e", 0.5, 0.5, 0], ["Rh", "2m", 0.3326, 0, 0.6695], ["Rh", "2n", 0.1638, 0.5, 0.3265]], "relaxed_in": "r²SCAN", "starting_structure": "a calculated one from the Alexandria database"}, "ground_state": {"method": "r²SCAN", "program": "dft", "energy_above_hull_meV_per_atom": 30, "magnetic_order": "antiferromagnetic"}, "notes_on_the_results": {"notes": ["By Löwdin's projections, Co's d orbitals hold 7.57 electrons, and dxy + dx²−y² − (dxz + dyz)/2 − dz² is −0.09, with z along the axis of Vzz. These counts move charge from anions to cations, so they compare only between sites with like neighbours, and to about 0.03 electron. A positive imbalance makes Vzz more positive, but uneven p orbitals, which aren't counted, often outweigh it.", "At Rh1, Rh2 and Rh3, a coarser mesh of k-points may change the gradient by up to a quarter, or by 0.04 × 10²¹ V/m² where it is small."]}, "run_times": {"this_property": ["r²SCAN single point with electric field gradients, 2 runs (12 atoms, spin-polarised): 53 s (560 k-points) and 3.0 min (1,120 k-points) on 16 vCPUs (Intel Xeon).", "r²SCAN single point (12 atoms, 560 k-points, spin-polarised): 85 s on 16 vCPUs (Intel Xeon).", "Together these used 86 vCPU-minutes."]}}